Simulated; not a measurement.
{"material": "amorphous Ge₀.₇Hf₀.₃O₂ on monolayer MoTe₂", "family": "amorphous insulators on monolayer channels", "design": {"channel": "MoTe2", "host": "Ge", "guest": "Hf", "share": 0.3, "nitrogen": 0}, "what": "one cell of amorphous Ge₀.₇Hf₀.₃O₂", "formula": "Hf11Ge26O74", "method": "Quenched from the melt with the learned potential PET-MAD, which also gave the vibrations, and relaxed with its cell in r²SCAN (our DFT code). The gap with vibrations is from one snapshot, so its difference from the gap at rest is noisy. A gap is at Γ. It passes over one filled level for every 20 anions, and up to as many empty ones that are spread over fewer than ten atoms. The optical permittivity is from r²SCAN in VASP.", "check_against_measurements": {"summary": "This method failed its check, against 20 barriers for holes by photoemission on MoS₂ and WS₂ of one or more layers. A change of insulator was 1.31 eV off (root mean square), where 0.5 was allowed and predicting no change gives 1.28. The values were 1.0 eV off, and the worst, one each of TiO₂ and ZnO, 2.5 eV. Three changes of channel on silica were 0.95 eV off, against 0.57. Six conduction edges by internal photoemission were from 0.4 eV too low to 1.4 eV too high. These figures are from before hydrogen was tethered to the anions in the melt. The channel's gap, which the barrier for electrons subtracts, is unchecked, as are the density, the permittivity and the bonds.", "properties": {}}, "caveats": ["By our own rule, a cell is partly crystallised if its cations' strongest Bragg peak is over half a perfect crystal's. Glassy ones have 0.15 to 0.4 of it, and some lie between.", "The hybrid's gaps of these glasses can miss those of real films by about 2 eV either way. Silica's is 9.9 eV against a measured 8.9 (Afanas'ev and Stesmans, 2000)."], "quench_ps": 14.4, "partly_crystallised": false, "density_g_cm3": 4.884, "optical_permittivity_zz": 2.923, "gap_ev": {"r2scan": 4.022, "hse06": 5.17, "dielectric_dependent_pbe0": 6.872, "dielectric_dependent_pbe0_with_vibrations": 6.545}, "cations": {"Ge": {"anions_around": 4.231, "median_bond_angstrom": 1.755}, "Hf": {"anions_around": 6.182, "median_bond_angstrom": 2.092}}, "largest_force_left_ev_angstrom": 0.038, "structure_from_learned_potential": {"lattice_angstrom": [[12.123, 0.0, 0.0], [0.0, 12.123, 0.0], [0.0, 0.0, 12.123]], "sites_fractional": [["Ge", 0.6102, 0.6202, 0.9484], ["O", 0.6116, 0.9675, 0.6283], ["O", 0.6379, 0.7274, 0.2788], ["Hf", 0.2508, 0.3339, 0.4656], ["Hf", 0.5926, 0.6794, 0.4557], ["Hf", 0.155, 0.7903, 0.6115], ["Hf", 0.3922, 0.6596, 0.7076], ["O", 0.2774, 0.7232, 0.984], ["O", 0.6582, 0.6051, 0.0827], ["O", 0.0825, 0.4071, 0.5371], ["O", 0.3499, 0.9118, 0.3104], ["O", 0.9575, 0.4016, 0.298], ["Ge", 0.9941, 0.8717, 0.8469], ["O", 0.0468, 0.8428, 0.7199], ["Ge", 0.3834, 0.0323, 0.8959], ["O", 0.9648, 0.9164, 0.5093], ["O", 0.6912, 0.6665, 0.841], ["O", 0.3787, 0.9853, 0.6214], ["O", 0.4476, 0.4243, 0.6999], ["O", 0.5789, 0.2608, 0.3086], ["Hf", 0.2669, 0.0936, 0.6667], ["O", 0.0968, 0.5693, 0.3851], ["O", 0.5166, 0.8684, 0.1152], ["O", 0.36, 0.2317, 0.4076], ["O", 0.4025, 0.1365, 0.9866], ["O", 0.3265, 0.3506, 0.8872], ["Ge", 0.2344, 0.828, 0.8933], ["O", 0.9283, 0.996, 0.8696], ["Ge", 0.4172, 0.2046, 0.1108], ["O", 0.5283, 0.0758, 0.4394], ["Hf", 0.3443, 0.4319, 0.1998], ["O", 0.1251, 0.99, 0.3464], ["O", 0.5585, 0.4873, 0.9247], ["O", 0.5459, 0.362, 0.4968], ["Ge", 0.4901, 0.9338, 0.6956], ["Ge", 0.8375, 0.4762, 0.3421], ["O", 0.4305, 0.6912, 0.3837], ["Ge", 0.0226, 0.4693, 0.0178], ["Ge", 0.021, 0.541, 0.5115], ["O", 0.909, 0.7624, 0.8911], ["O", 0.552, 0.2767, 0.8566], ["O", 0.063, 0.6554, 0.5849], ["O", 0.312, 0.5168, 0.057], ["Ge", 0.4772, 0.1714, 0.3472], ["O", 0.263, 0.569, 0.2627], ["O", 0.8266, 0.7572, 0.109], ["Ge", 0.0859, 0.4609, 0.2848], ["Ge", 0.0653, 0.015, 0.4749], ["O", 0.1942, 0.3689, 0.3116], ["O", 0.6408, 0.5359, 0.4105], ["O", 0.8833, 0.3378, 0.6332], ["Ge", 0.8456, 0.957, 0.5848], ["Ge", 0.7338, 0.6729, 0.1858], ["O", 0.9066, 0.5544, 0.0051], ["Ge", 0.8161, 0.4452, 0.6988], ["O", 0.3109, 0.4799, 0.4837], ["O", 0.1281, 0.4813, 0.9202], ["Ge", 0.9266, 0.6978, 0.0222], ["O", 0.4943, 0.7076, 0.9369], ["O", 0.1941, 0.229, 0.585], ["O", 0.3814, 0.1993, 0.719], ["O", 0.5027, 0.9997, 0.8247], ["Hf", 0.4774, 0.8191, 0.269], ["Ge", 0.4255, 0.7857, 0.037], ["O", 0.8357, 0.1938, 0.8667], ["O", 0.7584, 0.9817, 0.4712], ["O", 0.26, 0.0353, 0.8213], ["O", 0.5017, 0.3228, 0.0834], ["O", 0.0986, 0.4996, 0.1434], ["Ge", 0.5956, 0.3988, 0.3596], ["Ge", 0.8381, 0.3197, 0.9344], ["O", 0.6987, 0.7124, 0.5721], ["O", 0.1978, 0.7858, 0.4415], ["O", 0.7226, 0.3247, 0.0209], ["O", 0.286, 0.6776, 0.5891], ["O", 0.3497, 0.902, 0.9614], ["Ge", 0.6149, 0.973, 0.4843], ["O", 0.0112, 0.1476, 0.4761], ["Ge", 0.9206, 0.1119, 0.7863], ["Ge", 0.2747, 0.4811, 0.9203], ["O", 0.4788, 0.4504, 0.2804], ["Ge", 0.5902, 0.3543, 0.973], ["O", 0.8821, 0.5268, 0.473], ["Ge", 0.2127, 0.8768, 0.3269], ["O", 0.4484, 0.111, 0.2158], ["O", 0.3183, 0.5716, 0.8207], ["O", 0.9622, 0.3381, 0.0084], ["O", 0.8648, 0.0847, 0.6539], ["Hf", 0.2087, 0.6648, 0.1291], ["O", 0.815, 0.4247, 0.8411], ["O", 0.8267, 0.8599, 0.6881], ["Hf", 0.7784, 0.705, 0.7095], ["O", 0.3794, 0.7216, 0.1614], ["O", 0.2606, 0.7892, 0.7574], ["O", 0.7395, 0.3763, 0.3248], ["O", 0.8768, 0.5756, 0.6883], ["O", 0.0428, 0.1768, 0.7413], ["O", 0.8305, 0.5896, 0.2529], ["O", 0.1717, 0.7923, 0.2203], ["Ge", 0.428, 0.3126, 0.79], ["O", 0.6778, 0.4683, 0.6673], ["O", 0.3041, 0.2813, 0.1506], ["Ge", 0.5509, 0.4565, 0.6025], ["O", 0.5631, 0.8549, 0.4206], ["O", 0.4856, 0.7917, 0.7094], ["O", 0.503, 0.5955, 0.587], ["Hf", 0.2848, 0.6286, 0.422], ["O", 0.1643, 0.9802, 0.578], ["O", 0.111, 0.8843, 0.9336], ["Hf", 0.0198, 0.2557, 0.5967], ["O", 0.0642, 0.6965, 0.0553]]}, "structure_after_r2scan": {"lattice_angstrom": [[11.684, 0.305, -0.031], [0.305, 12.325, 0.201], [-0.031, 0.201, 11.9]], "sites_fractional": [["Ge", 0.6195, 0.6158, 0.9428], ["O", 0.6105, 0.9901, 0.6066], ["O", 0.6477, 0.6945, 0.2948], ["Hf", 0.3291, 0.3319, 0.4892], ["Hf", 0.5922, 0.6667, 0.4747], ["Hf", 0.1315, 0.8084, 0.6028], ["Hf", 0.3773, 0.6845, 0.7151], ["O", 0.2926, 0.7494, 0.9762], ["O", 0.6521, 0.5952, 0.0854], ["O", 0.066, 0.4339, 0.5782], ["O", 0.3522, 0.913, 0.306], ["O", 0.9731, 0.3873, 0.3537], ["Ge", 0.9924, 0.8812, 0.8559], ["O", 0.0386, 0.8844, 0.7196], ["Ge", 0.3874, 0.055, 0.8779], ["O", 0.9827, 0.918, 0.5061], ["O", 0.7199, 0.6532, 0.8446], ["O", 0.3767, 0.0157, 0.6162], ["O", 0.4111, 0.3827, 0.6671], ["O", 0.6049, 0.2364, 0.3281], ["Hf", 0.2396, 0.0974, 0.6657], ["O", 0.0902, 0.5743, 0.412], ["O", 0.5427, 0.8595, 0.1189], ["O", 0.377, 0.2023, 0.4032], ["O", 0.3663, 0.1461, 0.9807], ["O", 0.3232, 0.3589, 0.8944], ["Ge", 0.2448, 0.8681, 0.8883], ["O", 0.919, 0.005, 0.8734], ["Ge", 0.3982, 0.222, 0.0932], ["O", 0.5507, 0.0207, 0.3569], ["Hf", 0.3256, 0.4363, 0.205], ["O", 0.1203, 0.0052, 0.3271], ["O", 0.5615, 0.4911, 0.9133], ["O", 0.514, 0.3386, 0.4999], ["Ge", 0.493, 0.948, 0.683], ["Ge", 0.8434, 0.4702, 0.3494], ["O", 0.4296, 0.6963, 0.3932], ["Ge", 0.0245, 0.46, 0.0382], ["Ge", 0.9907, 0.5585, 0.5436], ["O", 0.9187, 0.7602, 0.8847], ["O", 0.55, 0.2784, 0.8517], ["O", 0.0113, 0.6896, 0.5992], ["O", 0.3084, 0.5304, 0.0583], ["Ge", 0.492, 0.1519, 0.3252], ["O", 0.2539, 0.5845, 0.2647], ["O", 0.821, 0.7463, 0.1057], ["Ge", 0.0947, 0.4607, 0.3211], ["Ge", 0.0641, 0.0302, 0.4583], ["O", 0.2211, 0.3785, 0.3458], ["O", 0.6035, 0.5044, 0.4543], ["O", 0.8722, 0.3201, 0.6271], ["Ge", 0.8547, 0.9519, 0.5835], ["Ge", 0.7379, 0.6543, 0.1851], ["O", 0.9053, 0.5493, 0.0065], ["Ge", 0.8028, 0.426, 0.6961], ["O", 0.3354, 0.4932, 0.4857], ["O", 0.1215, 0.4791, 0.9284], ["Ge", 0.9275, 0.6882, 0.0194], ["O", 0.5086, 0.7176, 0.9256], ["O", 0.2143, 0.246, 0.5818], ["O", 0.3613, 0.1767, 0.7649], ["O", 0.5132, 0.0043, 0.8156], ["Hf", 0.4893, 0.8206, 0.2749], ["Ge", 0.4421, 0.797, 0.0324], ["O", 0.8518, 0.2071, 0.8496], ["O", 0.7752, 0.9693, 0.4576], ["O", 0.2506, 0.0143, 0.8216], ["O", 0.4924, 0.3301, 0.0742], ["O", 0.0986, 0.4663, 0.1697], ["Ge", 0.5894, 0.375, 0.3676], ["Ge", 0.8457, 0.3173, 0.9361], ["O", 0.7036, 0.6883, 0.5927], ["O", 0.1861, 0.7985, 0.4333], ["O", 0.7224, 0.3145, 0.0188], ["O", 0.2585, 0.6824, 0.5952], ["O", 0.3707, 0.9213, 0.9613], ["Ge", 0.629, 0.9583, 0.4669], ["O", 0.0137, 0.1627, 0.4665], ["Ge", 0.9262, 0.1112, 0.7727], ["Ge", 0.2703, 0.4897, 0.9227], ["O", 0.4701, 0.4243, 0.2843], ["Ge", 0.5882, 0.3574, 0.9655], ["O", 0.859, 0.5493, 0.4666], ["Ge", 0.2088, 0.8871, 0.3151], ["O", 0.4518, 0.1241, 0.1886], ["O", 0.3184, 0.5753, 0.819], ["O", 0.9656, 0.3325, 0.0216], ["O", 0.8594, 0.0778, 0.6471], ["Hf", 0.224, 0.6873, 0.1232], ["O", 0.8167, 0.4252, 0.8416], ["O", 0.8191, 0.8542, 0.6812], ["Hf", 0.8109, 0.6965, 0.7139], ["O", 0.3955, 0.7291, 0.1617], ["O", 0.2505, 0.8071, 0.7539], ["O", 0.7346, 0.3859, 0.3282], ["O", 0.8832, 0.5452, 0.6747], ["O", 0.0564, 0.1643, 0.7161], ["O", 0.8477, 0.5617, 0.2344], ["O", 0.1688, 0.8155, 0.2018], ["Ge", 0.4137, 0.3041, 0.7925], ["O", 0.6556, 0.4284, 0.6746], ["O", 0.2823, 0.2987, 0.1408], ["Ge", 0.5321, 0.4532, 0.5909], ["O", 0.58, 0.8319, 0.4346], ["O", 0.4809, 0.8086, 0.6871], ["O", 0.492, 0.5945, 0.6156], ["Hf", 0.279, 0.6342, 0.4284], ["O", 0.1677, 0.9906, 0.5636], ["O", 0.1088, 0.8838, 0.9475], ["Hf", 0.0286, 0.277, 0.5794], ["O", 0.068, 0.6776, 0.0621]]}, "run_times": ["r²SCAN and HSE06 on the channel in our DFT code, 2 runs (3 to 12 atoms): 17 to 235 s each on 16 vCPUs (AMD EPYC, Intel Xeon).", "melt, quench and vibrations of the glass with PET-MAD, 6 runs (111 atoms): 2,242 to 2,909 s each on 4 vCPUs (AMD EPYC).", "r²SCAN relaxation of the glass in our DFT code, 6 runs (111 atoms): 162 to 898 s each on 16 vCPUs (AMD EPYC).", "levels of the glass in our DFT code, once with HSE06 and twice with dielectric-dependent PBE0, 6 runs (111 atoms): 508 to 974 s each on 16 vCPUs (AMD EPYC).", "melt and quench of the film with PET-MAD, 16 runs (162 atoms): 1,627 to 1,963 s each on 4 vCPUs (AMD EPYC, Intel Xeon).", "relaxation of the sheet on the film with PET-MAD and D3, 16 runs (198 atoms): 439 to 811 s each on 4 vCPUs (AMD EPYC, Intel Xeon).", "r²SCAN+rVV10 relaxation of the stack in our DFT code, 16 runs (198 atoms): 137 to 409 s each on 16 vCPUs (AMD EPYC)."]}